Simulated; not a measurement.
{"formula": "TlPdUSe3", "space_group": "Cmcm", "property": "electric field gradients and quadrupole couplings", "method": {"name": "r²SCAN+rVV10", "program": "dft", "known_error": "In our tests on 74 crystals, none a known magnet or with a U, 83 quadrupole couplings lay typically 10% from the measured ones, but small ones can be far off, and in four salts with nearly degenerate d orbitals Fe's Mössbauer splittings were mostly 1.6 to 3 times too large."}, "notes": ["The gradients are for atoms at rest. Vzz is the tensor's principal value of largest size. A site's number counts its element's sites in the structure's order.", "Spin–orbit coupling is left out, which can move the gradients at and beside Tl and U. In our tests it moved some heavy elements' by next to nothing, and Bi's in Bi₂Se₃ by over half.", "We haven't compared a gradient at Tl with measurement, so the known error doesn't cover it.", "The gradients are those of the magnetic state, whose order, uneven filling of the orbitals or slight distortion can give a site a gradient or an asymmetry that the structure's symmetry forbids. Where it makes a site's atoms differ, the largest is given.", "The remaining notes are on the crystal's structure and ground state.", "A partly filled 5f shell has several states in r²SCAN, and a calculation can end in one that is up to 0.1 eV per atom above the lowest, with another gap and another ranking of the magnetic orders.", "The ground state's moments on uranium are the spins alone, without the orbital moments that spin–orbit coupling brings. The real moments on uranium, and their order, may be quite different, or they may vanish.", "r²SCAN puts the filled 5f levels of uranium too high and the empty ones too low, so the real gap may be much wider than r²SCAN's.", "r²SCAN+rVV10 can choose the wrong magnetic order, or give one to a crystal that really has none."], "caution": "Some of these results are doubtful; see the notes after them.", "values": {"sites": {"Tl": {"Vzz_1e21_V_per_m2": -8.5, "asymmetry": 0.85}, "Pd": {"Vzz_1e21_V_per_m2": null}, "U": {"Vzz_1e21_V_per_m2": null}, "Se1": {"Vzz_1e21_V_per_m2": -12.1, "asymmetry": 0.45, "Vzz_axis": "along c"}, "Se2": {"Vzz_1e21_V_per_m2": 11.0, "asymmetry": 0.02, "Vzz_axis": "at 12° to its shortest bond (to Pd)"}}}, "structure": {"cell": {"a": 4.078, "b": 13.864, "c": 10.663}, "sites": [["Tl", "4c", 0, 0.2451, 0.25], ["Pd", "4c", 0, 0.5584, 0.25], ["U", "4a", 0, 0, 0], ["Se", "4c", 0, 0.9425, 0.25], ["Se", "8f", 0, 0.3638, 0.5364]], "relaxed_in": "r²SCAN+rVV10", "starting_structure": "a calculated one from the Open Quantum Materials Database"}, "ground_state": {"method": "r²SCAN+rVV10", "program": "dft", "energy_above_hull_meV_per_atom": 0, "magnetic_order": "antiferromagnetic"}, "notes_on_the_results": {"notes": ["In 10²¹ V/m², Vzz comes out as −1.23 (asymmetry 0.27) at Pd. That isn't given as a value, since it's what is left of large parts that cancel, on which our codes have disagreed.", "In 10²¹ V/m², Vzz comes out as +12.5 (asymmetry 0.30) at U. That isn't given as a value, since the f shell may be partly filled, and this calculation can't be relied on for which of its orbitals are filled.", "By Löwdin's projections, Se1's p orbital along the axis of Vzz holds 1.45 electrons, and the two across it 1.45 each on average; Se2's p orbital along the axis of Vzz holds 1.43 electrons, and the two across it 1.47 each on average. These counts move charge from anions to cations, so they compare only between sites with like neighbours, and to about 0.03 electron. In our tests an imbalance of under 0.2 electron followed the gradient poorly.", "Where the asymmetry is near 1, Vzz's sign and axis say little.", "The remaining notes are on the crystal's structure and ground state.", "The ground state's band edges weren't searched for again with spin–orbit coupling, so its gap with that may be too wide."]}, "run_times": {"this_property": ["r²SCAN+rVV10 single point with electric field gradients (24 atoms, 72 k-points, spin-polarised): 6.4 min on 16 vCPUs (AMD EPYC).", "r²SCAN+rVV10 single point (24 atoms, 72 k-points, spin-polarised): 12 min on 16 vCPUs (Intel Xeon).", "Together these used 4.9 vCPU-hours."]}}